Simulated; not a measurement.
{"formula": "AgBiCoF6", "space_group": "P-31c", "property": "magnetic ground state among collinear orders", "method": {"name": "r²SCAN+U (U = 2.3 eV on Co)", "program": "dft", "known_error": "On oxides and halides with a U in our tests, it told rightly whether a magnet has a net moment or is an antiferromagnet in 158 of 184, missed measured ordered moments by 0.3 μB on average, and gave an order to 10 of 11 that really have none. Its competing phases and elements may have used any of our builds. Put on one zero, their energies agreed within 0.13 meV per atom in nine of ten, but about one magnetic run in fifty ended in another state."}, "notes": ["The moments are spins alone, and a site's is that within a sphere whose radius is about 0.4 of its atom's shortest bond.", "The values with spin–orbit coupling rest on a further run, with no atom moved and the spins started along c. All the others leave it out.", "In our tests on five chlorides and bromides, the gap in r²SCAN with a U was up to 1.5 eV too narrow. We have tested no fluoride, whose gap may be several eV too narrow.", "With spin–orbit coupling a gap in r²SCAN+U is usually too narrow, so it needn't be nearer the real one than the gap without."], "caution": "Some of these results are doubtful; see the notes after them.", "values": {"magnetic_order": "antiferromagnetic", "kind_of_order_is_decided_in_this_method": false, "net_moment_μB_per_formula_unit": 0.0, "site_moments_μB": {"Co": [2.65, -2.65]}, "with_spin_orbit": {"sizes_of_spin_moments_μB": {"Co": 2.64}}, "without_it_on_the_same_k_points": {"sizes_of_spin_moments_μB": {"Co": 2.65}}, "list_of_orders": [{"order": "spins opposed in 2/3 of the Co–Co pairs at 5.74 Å and 2/3 at 5.86 Å", "energy_meV_per_magnetic_atom": -0.3}, {"order": "spins opposed in half of the Co–Co pairs at 5.74 Å and 2/3 at 5.86 Å", "energy_meV_per_magnetic_atom": -0.2}, {"order": "spins opposed in 1/3 of the Co–Co pairs at 5.74 Å and 2/3 at 5.86 Å", "energy_meV_per_magnetic_atom": -0.2}, {"order": "the ground state's order (spins opposed in all of the Co–Co pairs at 5.74 Å and none at 5.86 Å)", "energy_meV_per_magnetic_atom": -0.1}, {"order": "parallel spins", "energy_meV_per_magnetic_atom": 0}]}, "structure": {"cell": {"a": 5.863, "c": 9.275}, "sites": [["Ag", "2b", 0, 0, 0], ["Bi", "2c", "1/3", "2/3", 0.25], ["Co", "2d", "2/3", "1/3", 0.25], ["F", "12i", 0.029, 0.376, 0.6341]], "relaxed_in": "r²SCAN+U (U = 2.3 eV on Co)", "starting_structure": "a calculated one from the Alexandria database"}, "ground_state": {"method": "r²SCAN+U", "program": "dft", "energy_above_hull_meV_per_atom": 97}, "notes_on_the_results": {"notes": ["By their coarse meshes of k-points, the list's energies can be several meV off.", "The lowest orders that were compared lie within 1 meV per magnetic atom of each other, so in this method the crystal would order only below about 10 K, if at all, unless other pairs of spins couple more strongly.", "The magnetic order is undecided, since the lowest states are too close to rank with confidence. One of them has a net moment of 3.0 μB per formula unit, and the values are for another. Spins are opposed in all of the Co–Co pairs at 5.74 Å and in none at 5.86 Å. The spins form alternating (001) layers, 4.6 Å apart.", "This is the lowest state found from seven collinear starts. The list's distances and energies, per Co, are from rougher runs with fewer k-points, on the structure relaxed from parallel spins. With the full k-points, and relaxed only where that promised a gain, this state lies 0.1 meV per Co below parallel spins. Relaxing this order promised next to no gain, so its structure is the one to which the parallel start relaxed. The order that is lowest in the list has no final run to set against this one, so the pattern of the opposed spins is in doubt. In the rougher runs, an opposed order at −0.2 meV per Co has a gap in r²SCAN+U that is 0.06 eV wider than parallel spins'. The list leaves out further states, from −0.1 up.", "The electrons with a U may settle in several states, and this is the lowest that a search found in this cell."]}}